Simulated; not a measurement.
{"formula": "Cr(BF4)2", "space_group": "C2/c", "property": "lattice thermal conductivity", "of": {"temperature_K": 300}, "method": {"name": "the phonons' Boltzmann equation with three-phonon, four-phonon and isotope scattering but none by spins, and wave-like tunnelling between branches, on forces from r²SCAN+U", "program": "The DFT code, and phono3py 4.13, with our own scripts for the force constants, the four-phonon rates and the isotopes' scattering", "known_error": "In our test of r²SCAN near 300 K on 7 crystals with such strongly damped phonons, it was typically a factor of 1.4 from the measured value, and mostly too low. None of those was a metal or a magnet, or held hydrogen. Our first tests had four-phonon rates from the quartic constants alone. With this record's method, on r²SCAN's or r²SCAN+rVV10's forces from the DFT code, 68 crystals' conductivities near 300 K lay a median of 12% above their measured values, and missed them by a factor of 1.3 on average. Most of those have no molecular ion."}, "notes": ["The crystal is taken as perfectly ordered, and any mixing of its elements on one kind of site, as in a solid solution, would usually lower the conductivity, and greatly if their masses differ widely.", "The conductivity is a mean over directions, for the perfect lattice as it is at 0 K, whether or not that survives to this temperature.", "The force constants were fitted to the forces in 70 randomly displaced supercells, with Born charges found by perturbation theory with PBEsol+U, on the crystal as relaxed in that, with a U of 2.8 eV on Cr.", "The forces are those of the ferromagnetic state that was calculated, at 0 K. Heat that the spins carry is left out, and so is their scattering of phonons. That scattering would lower the lattice's part, above all where the spins are disordered. In our test at 300 K, MnF₂, MnO and MnTe, and NiO and Fe₂O₃ with a U, came out at 0.7 to 1.4 times their measured conductivities, but Cr₂O₃ at 3.4 times.", "The strongest bonds set the cubic forces' share, which says little of a loosely held atom.", "The carriers' medians are weighted by the heat that each mode carries, and that of the free path needn't be the product of the other two. These medians follow whichever modes still carry the heat, so more scattering can raise them.", "The carriers' speed along a direction is only its part that way, and the figures that name no direction are of the mean.", "Branches are counted from the lowest at each wavevector.", "The phonons' mesh has 250 wavevectors, and a listed mode's share of the heat is that of all its equivalent wavevectors together. The modes nearest Γ also stand for the longer waves that the mesh misses, so their shares, and those of the lowest frequencies, depend on the mesh.", "Tunnelling between branches is in the conductivity, and is left out of the shares of the heat and of the medians.", "An element's sites are numbered in the order in which the structure lists them.", "The heat capacity and the diffusivity too are the vibrations' alone.", "Wavevectors q are in the reciprocal axes of the conventional cell.", "The remaining notes are on the crystal's structure and ground state.", "In our tests on five chlorides and bromides, the gap in r²SCAN with a U was up to 1.5 eV too narrow. We have tested no fluoride, whose gap may be several eV too narrow.", "r²SCAN+U can choose the wrong magnetic order, or give one to a crystal that really has none."], "caution": "Some of these results are doubtful; see the notes after them.", "values": {"conductivity_W_per_m_K": 1.1, "conductivity_by_axis_W_per_m_K": {"a": 1.0, "b": 0.58, "c": 1.1}, "principal_conductivities_W_per_m_K": [0.58, 0.64, 1.9], "isotopically_pure_conductivity_W_per_m_K": 1.1, "conductivity_in_100_nm_grains_W_per_m_K": 1.0, "conductivity_by_axis_within_one_100_nm_grain_W_per_m_K": {"a": 0.98, "b": 0.56, "c": 1.0}, "frequency_below_which_heat_is_carried_in_100_nm_grains_cm-1": {"50%": 48, "90%": 364}, "percent_of_heat_by_the_lowest_three_branches_in_100_nm_grains": 61, "lattice_thermal_diffusivity_mm2_per_s": 0.45, "isochoric_heat_capacity_MJ_per_m3_K": 2.35, "heat_carriers": {"median_free_path_nm": 3.7, "median_speed_km_per_s": 1.9, "median_lifetime_ps": 1.8, "percent_of_heat_capacity_that_carries_half_the_heat": 1.7}, "heat_carriers_along_the_best_direction": {"median_speed_km_per_s": 1.7, "median_lifetime_ps": 1.7, "percent_of_heat_capacity_that_carries_half_the_heat": 1.5}, "heat_carriers_along_the_worst_direction": {"median_speed_km_per_s": 1.1, "median_lifetime_ps": 2.5, "percent_of_heat_capacity_that_carries_half_the_heat": 0.52}, "frequency_below_which_heat_is_carried_cm-1": {"50%": 44, "90%": 305}, "percent_of_heat_by_frequency_cm-1": {"0 to 100": 74, "100 to 200": 12, "200 to 300": 4, "300 to 400": 2, "400 to 500": 2, "500 to 600": 1, "over 600": 5}, "percent_of_heat_by_branch": {"1": 20, "2": 21, "3": 22, "4": 3, "5": 2, "6": 3, "7 to 66": 28}, "modes_that_carry_the_most_heat": [{"branch": 3, "at": "q = (0, 0, 1/5)", "equivalent_wavevectors": 2, "frequency_cm-1": 37, "speed_km_per_s": 4.8, "lifetime_ps": 5.1, "percent_of_heat": 3.3}, {"branch": 3, "at": "q = (1/5, 0, 0)", "equivalent_wavevectors": 2, "frequency_cm-1": 36, "speed_km_per_s": 4.8, "lifetime_ps": 4.0, "percent_of_heat": 2.5}, {"branch": 3, "at": "q = (1/5, 1/5, 0)", "equivalent_wavevectors": 4, "frequency_cm-1": 42, "speed_km_per_s": 3.9, "lifetime_ps": 2.5, "percent_of_heat": 2.4}, {"branch": 3, "at": "q = (0, 1/5, 1/5)", "equivalent_wavevectors": 4, "frequency_cm-1": 44, "speed_km_per_s": 3.7, "lifetime_ps": 2.5, "percent_of_heat": 2.1}, {"branch": 1, "at": "q = (1/5, 0, 0)", "equivalent_wavevectors": 2, "frequency_cm-1": 12, "speed_km_per_s": 2.3, "lifetime_ps": 14, "percent_of_heat": 1.9}, {"branch": 2, "at": "q = (1/5, 0, −1/5)", "equivalent_wavevectors": 2, "frequency_cm-1": 14, "speed_km_per_s": 2.0, "lifetime_ps": 13, "percent_of_heat": 1.6}, {"branch": 1, "at": "q = (0, 0, 1/5)", "equivalent_wavevectors": 2, "frequency_cm-1": 17, "speed_km_per_s": 2.3, "lifetime_ps": 10, "percent_of_heat": 1.5}, {"branch": 2, "at": "q = (0, 1/5, 0)", "equivalent_wavevectors": 2, "frequency_cm-1": 21, "speed_km_per_s": 2.0, "lifetime_ps": 8.0, "percent_of_heat": 1.4}], "heat_capacity_weighted_anharmonic_linewidth_percent_of_frequency": 5.1, "cubic_forces_at_classical_thermal_displacements_percent_of_harmonic": 14, "four_phonon_percent_of_heat_carrying_phonons_scattering": 14, "tunnelling_percent_of_conductivity": 34}, "structure": {"cell": {"a": 9.441, "b": 6.618, "c": 9.23, "beta": 112.28}, "sites": [["Cr", "4e", 0, 0.2423, 0.25], ["B", "8f", 0.1963, 0.0189, 0.5624], ["F", "8f", 0.1377, 0.1749, 0.617], ["F", "8f", 0.1431, 0.0323, 0.3941], ["F", "8f", 0.1387, 0.4634, 0.3795], ["F", "8f", 0.1591, 0.1683, 0.1026]], "relaxed_in": "r²SCAN+U (U = 1 eV on Cr)", "starting_structure": "a calculated one from the Alexandria database"}, "ground_state": {"method": "r²SCAN+U", "program": "dft", "energy_above_hull_meV_per_atom": 11, "magnetic_order": "ferromagnetic", "kind_of_order_is_decided_in_this_method": false}, "notes_on_the_results": {"notes": ["The isotopes' scattering is by Tamura's formula, with each atom's density of modes from our own sum over 15,151 wavevectors, in place of phono3py's widths.", "The four-phonon rates are our own sum of the golden rule. Beside the quartic constants, their amplitude has the cubic ones in second order, which cancel much of the quartic term where stiff bonds swing.", "Resonances, which the three-phonon rates already count, are subtracted from the four-phonon ones, and a rate that then falls below zero is set to zero.", "The direction of the lowest principal value lies along b.", "The conductivity would be 12% higher without four-phonon scattering, and 1% lower in the relaxation-time approximation.", "Our own correction for the longest sound waves, which phono3py's mesh samples poorly, gives 8% of the conductivity.", "The grains' walls are taken to scatter every phonon. The conductivity in grains includes 0.36 W/(m K) of tunnelling, which was calculated again with the walls' scattering added to the modes' widths. The values by axis within one grain include tunnelling.", "Tunnelling isn't calculated again for the mean values without four-phonon scattering and with one isotope of each element, but is held at 0.36 W/(m K).", "By the fitted force constants, the lowest optical mode at Γ is 64 cm⁻¹, with 70% of its kinetic energy on F (20% on F1 and 18% on F3) and 30% on Cr; and the lowest mode of the waves that double the cell, at q = (1/2, 1/2, 1/2), is 29 cm⁻¹, with 65% of its kinetic energy on F (19% on F3 and 17% on F2) and 26% on Cr. Under 40 cm⁻¹ the fit can be off by tens of cm⁻¹, and can hide a weak instability. A mode can be low because its atoms are heavy, so these shares needn't show which atom is held most loosely.", "At 300 K its phonons are strongly damped. Heat then also shifts their frequencies, which is left out, and can change the value by a third or more.", "A separate calculation of its harmonic spectrum, by frozen waves, found no imaginary mode at its own wavevectors.", "The remaining notes are on the crystal's structure and ground state.", "The crystal lies 11 meV per atom above another structure of this formula, one from our own calculations in space group C2/m.", "The magnetic order is undecided, since the lowest states are too close to rank with confidence.", "The gap depends on the order: in r²SCAN+U and on the same k-points, another state, with opposed spins and no net moment, has a gap that is 0.08 eV wider."]}, "run_times": {"this_property": ["Drawing of randomly displaced supercells: 2 s on 4 vCPUs (AMD EPYC).", "r²SCAN+U single point, 74 runs (spin-polarised): from 12 s (66 atoms, 4 k-points) to 68 s (110 atoms, 6 k-points) on 16 vCPUs (AMD EPYC), summing to 39 min.", "PBEsol+U single point, 4 runs (22 atoms, spin-polarised): from 12 s (24 k-points, light settings) to 19 s (48 k-points) on 4 vCPUs (AMD EPYC), summing to 62 s.", "PBEsol+U search for the lowest filling of the orbitals, 2 runs (22 atoms, spin-polarised, light settings): 10 s (12 k-points) and 15 s (15 k-points) on 4 vCPUs (AMD EPYC).", "PBEsol+U relaxation, 3 runs (22 atoms, spin-polarised): from 11 s (45 k-points, 2 steps) to 25 s (48 k-points, 10 steps) on 16 vCPUs (AMD EPYC), summing to 54 s.", "PBEsol+U single point with band energies, 3 runs (22 atoms, 147 k-points, spin-polarised): from 15 s (bands at 15 k-points) to 22 s (bands at 77 k-points) on 16 vCPUs (AMD EPYC), summing to 53 s.", "PBEsol+U DFPT permittivity and Born charges with their ground state (22 atoms, 63 k-points, further k-points of its own for the field's response, spin-polarised): 40 s on 16 vCPUs (AMD EPYC).", "phono3py and our own script, phonon Boltzmann transport with three-phonon scattering and randomly sampled four-phonon processes, after a fit of force constants to given forces (22 atoms, 250 three-phonon q-points): 12 min on 16 vCPUs (AMD EPYC).", "Together these used 14 vCPU-hours."]}}